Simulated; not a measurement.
{"formula": "Co3Sn2S2", "space_group": "R-3m", "property": "sound speeds, the Debye temperature, and rough estimates of the thermal conductivity", "method": {"name": "Christoffel's equation for sound, starting from the crystal as relaxed in PBEsol", "program": "dft", "run_in": "PBEsol", "by_quantity": ["Debye temperature, longitudinal speed of sound, transverse speed of sound: PBEsol, from the elastic constants"], "in_general": "The elastic constants, from strained cells in the ground state's own method, give the speeds and the Debye temperature. Cahill's model gives the conductivity of a glass, and Slack's formula a rough one for the crystal, with no scattering calculated and the anharmonicity guessed from Poisson's ratio. In our test on 51 measured crystals, with r²SCAN's elastic constants, Slack's was typically off by a factor of 2.6, either way. The ground state's own program gives the stresses. Our own scripts fit the elastic constants to them, and apply the published formulas.", "caveats": ["The ground state's runs didn't search the filling of the open d or f shell, so a state of lower energy, perhaps with a gap, may have been missed."]}, "values": {"longitudinal_sound_speed_of_a_polycrystal_in_km/s": 5.27, "shear_sound_speed_of_a_polycrystal_in_km/s": 2.97, "Debye_mean_of_the_sound_speeds_in_km/s": 3.29, "highest_sound_speed_in_any_direction_in_km/s": 5.6, "lowest_sound_speed_in_any_direction_in_km/s": 2.68, "acoustic_impedance_of_a_polycrystal_in_MRayl": 39.9, "Debye_temperature_from_the_elastic_constants_in_K": 398, "least_lattice_thermal_conductivity_at_300_K_by_Cahill's_model_in_W/(m_K)": 0.92, "lattice_thermal_conductivity_at_300_K_by_Slack's_formula_in_W/(m_K)": null}, "structure": {"cell": {"a": 5.294, "c": 12.97}, "sites": [["Co", "9d", 0.5, 0, 0.5], ["Sn", "3a", 0, 0, 0], ["Sn", "3b", 0, 0, 0.5], ["S", "6c", 0, 0, 0.2817]], "relaxed_in": "PBEsol", "starting_structure": "a measured one from the Crystallography Open Database"}, "notes_on_the_results": {"notes": ["Sound, from the elastic constants by the DFT code's PBEsol: in a polycrystal 5.27 km/s lengthwise and 2.97 in shear, from a bulk modulus of 121 GPa, a shear modulus of 66.7 GPa and a density of 7.57 g/cm³. Its acoustic impedance is 39.9 MRayl.", "The three waves' speeds in km/s are 5.17, 3.16 and 2.68 along a; 5.60, 3.05 and 3.05 along c. Over all directions they range from 2.68 to 5.60.", "Debye temperature: 398 K, from a mean speed of 3.29 km/s, which is over the single crystal's directions and weights the slowest waves most.", "Cahill's model gives 0.92 W/(m K) at 300 K for the conductivity that its lattice would have as a glass, which is roughly the least that it could have.", "In PBEsol it is a metal, whose electrons carry and scatter heat, so Slack's estimate is left out."]}, "run_times": {"this_calculation": ["PBEsol relaxation in a fixed cell for the elastic constants, 5 runs (7 atoms, 13×13×13 k-mesh, spin-polarised): from 40 s (3 steps) to 5.1 min (4 steps) on 16 vCPUs, summing to 15 min."]}}